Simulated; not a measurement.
{"formula": "Mg2NiAu", "space_group": "P4/mmm", "property": "orbital make-up of the electronic states", "method": {"name": "r²SCAN, with Löwdin's projections of the states", "program": "our DFT code", "known_error": "In our tests on 61 crystals, our DFT code and VASP agreed within 0.05 eV on a centre and 1 point on a share nine times in ten, but another choice of orbitals often changes a share by 10 to 60% of itself, and typically moves a centre by 0.1 eV, or by 0.3 for an early metal's d and 0.7 for a metal's p."}, "notes": ["Our DFT code projects the states on free atoms' orbitals, made orthogonal by Löwdin's method, and our own script averages over energy, so counts and shares are approximate.", "A shell's centre is the mean energy of the middle 80% of its filled states, over all its element's atoms, and its marks are the means around their 10% and 90% points. Its count includes its share of the bonds, so a formally empty shell has one too.", "Energies are from the Fermi level, and states are counted down to −12 eV. A shell may have gaps between its marks, so its centre is a mean and needn't be a level. Weight in a distant band can pull a mark far out, and the centre too.", "Densities of states are of both spins, and are converged to about 5%, except beside narrow peaks and in dips. Those at the Fermi level are averaged over about 0.1 eV, so beside a steep edge they take in its tail.", "These states are calculated without spin–orbit coupling, which would split Au 5d."], "caution": "Some of these results are doubtful; see the notes after them.", "structure": {"cell": {"a": 3.126, "c": 6.4}, "sites": [["Mg", "2g", 0, 0, 0.2305], ["Ni", "1c", 0.5, 0.5, 0], ["Au", "1d", 0.5, 0.5, 0.5]], "relaxed_in": "r²SCAN", "starting_structure": "a calculated one from the Alexandria database"}, "values": {"filled_shells": {"Ni 3d": {"electrons_per_atom": 9.1, "centre_eV": -1.64, "lower_mark_eV": -2.5, "upper_mark_eV": -0.9}, "Au 5d": {"electrons_per_atom": 9.8, "centre_eV": -5.15, "lower_mark_eV": -6.2, "upper_mark_eV": -3.8}}, "states_at_the_fermi_level_per_eV_per_atom": 0.39, "mean_states_per_eV_per_atom_in_ranges_from_the_fermi_level": {"−1.5 to 0 eV": 0.86, "−0.3 to 0 eV": 0.35, "0 to 0.3 eV": 0.38, "0 to 1.5 eV": 0.31}, "shares_at_the_fermi_level_percent": {"Ni 3d": 41, "Au 5d": 3, "the rest": 56}, "states_at_the_fermi_level_per_eV_per_atom_of_its_element": {"Ni 3d": 0.63, "Au 5d": 0.049}}, "ground_state": {"method": "r²SCAN", "program": "our DFT code", "energy_above_hull_meV_per_atom": 78, "magnetic_order": "antiferromagnetic", "kind_of_order_is_decided_in_this_method": false}, "notes_on_the_results": {"notes": ["Within 1.5 eV of the Fermi level the density of states, per eV and atom and averaged over about 0.1 eV, is highest (2.29) at −1.40 eV. It stays above half of that from −1.83 to −1.12 eV, which reaches beyond those 1.5 eV. Within 1.5 eV of the Fermi level it is lowest (0.26) at the upper end of that range.", "The rest of the states lies in shells that aren't named, such as most elements' outer s, or in no orbital, as between the atoms. At the Fermi level it is so large that the named shells are a poor description. Most metals' empty p shells aren't projected on, so their neighbours' counts and shares take in part of that weight.", "The remaining notes are on the crystal's structure and ground state.", "The magnetic order is undecided, since the lowest states are too close to rank with confidence. DFT often gives a metal weak moments that the real one lacks, so this one's may not be real."]}, "run_times": {"this_property": ["Our DFT code, r²SCAN single point with density of states, 3 runs (8 atoms, 2,205-point k-mesh for the density of states, spin-polarised): from 20 s (363 k-points) to 30 s (1,445 k-points) on 16 vCPUs (AMD EPYC), summing to 71 s."]}}